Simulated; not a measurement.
{"formula": "ScAsS3", "space_group": "Pnma", "property": "point defect", "of": {"defect": "Se on As's site"}, "method": {"name": "DD-RSH-CAM supercell at one k-point, with the atoms held where r²SCAN+rVV10 left them after a search in PBEsol, and corrected for its size", "program": "VASP 6.6.1, with our DFT code for the band gap and the permittivities, and pydefect 0.10.1 for the correction", "known_error": "Seventeen donors' levels were 0.19 eV from measured ones on average, but the six deeper than 0.1 eV were 0.4 off and the worst 1.7."}, "notes": ["Charges from +1 to −1 were calculated, in a supercell of 60 atoms whose images lie 9.5 Å apart. There, at one mean-value k-point, away from Γ, VASP relaxed eleven defect structures with PBEsol, and then, with r²SCAN+rVV10, the best at each charge that the defect held. A relaxation stops, often at its first step in the second functional, once it is predicted to gain under 4 meV more in the first or 8 meV in the second, and that gain is counted. One that runs out of steps may have up to 50 meV left. The size correction (after Kumagai and Oba) uses a static permittivity of 14 to 21 by axis.", "Only the nearest neighbours are listed, so longer bonds may be left out."], "caution": "The crystal's structure or ground state is in some doubt; see the notes after the results.", "values": {"host_band_gap_eV": 1.81, "stable_charges": [1, 0, -1], "transition_levels": [{"charges": "+1/0", "above_valence_band_eV": 0.69, "below_conduction_band_eV": 1.12}, {"charges": "0/-1", "above_valence_band_eV": 1.05, "below_conduction_band_eV": 0.76}]}, "structure": {"cell": {"a": 9.532, "b": 3.614, "c": 12.889}, "sites": [["Sc", "4c", 0.1503, 0.25, 0.0364], ["As", "4c", 0.0607, 0.25, 0.639], ["S", "4c", 0.1624, 0.25, 0.478], ["S", "4c", 0.304, 0.25, 0.2062], ["S", "4c", 0.4926, 0.25, 0.6183]], "relaxed_in": "r²SCAN+rVV10", "starting_structure": "a calculated one from the Alexandria database"}, "ground_state": {"method": "r²SCAN+rVV10", "program": "our DFT code", "energy_above_hull_meV_per_atom": 48, "magnetic_order": "none"}, "notes_on_the_results": {"notes": ["VASP then ran DD-RSH-CAM on three of the defect's structures and on the perfect cell, with the atoms held. Those are the states that were stable in r²SCAN or might become so, and the hybrid hasn't tested any other charge. The valence-band top is the perfect cell's highest level, moved by r²SCAN's step from its k-point to the true top, and the gap of 1.8 eV is DD-RSH-CAM's by our DFT code. DD-RSH-CAM's share of exact exchange falls from 100% at short range to 13% at long range, which is the inverse of the crystal's electronic permittivity, and is half way between at 0.4 Å.", "As the Fermi level rises through the gap, the defect's charge goes from +1 to 0, then −1. (+1/0) lies 0.69 eV above the valence-band top and 1.12 eV below the conduction-band bottom. (0/−1) lies 1.05 eV above the valence-band top and 0.76 eV below the conduction-band bottom.", "Counting from the valence-band top, the study from r²SCAN+rVV10's energies, in HSE06's gap of 1.6 eV, has (+1/0) at 0.59 eV; (0/−1) at 1.03 eV. That puts (+1/0) 1.00 eV and (0/−1) 0.56 eV below HSE06's conduction-band bottom.", "At a charge of +1, it has 3 S at 2.25 to 2.29 Å, where As had 3 S at 2.29 to 2.38 Å. At a charge of 0, with one unpaired electron and 78% of the atoms' spin on one S and one Se, it has 2 S at 2.22 to 2.27 Å, where As had 3 S at 2.29 to 2.38 Å (of which 1 S is now 2.85 Å away), and lies 0.3 Å off the site. At a charge of −1, it has 3 S at 2.30 to 2.55 Å, where As had 3 S at 2.29 to 2.38 Å, and lies 0.7 Å off the site.", "The remaining notes are on the crystal's structure and ground state.", "At its size, the gap in r²SCAN+rVV10 is typically 20 to 40% too narrow, by our tests, and can be under half the real one."]}, "run_times": {"this_property": ["Our DFT code, r²SCAN DFPT permittivity and Born charges with their ground state (20 atoms, 60 k-points, further k-points of its own for the field's response): 1.7 min on 16 vCPUs (AMD EPYC).", "Our DFT code, RPA@r²SCAN dielectric matrix at one q-point with its ground state (20 atoms, 3 k-points, 1,852 empty bands, 150 eV screening cutoff): 75 s on 16 vCPUs (AMD EPYC).", "Our DFT code, DD-RSH-CAM single point (20 atoms, 48 k-points): 2.1 min on 32 vCPUs (AMD EPYC).", "Our DFT code, DD-RSH-CAM's screened stand-in single point with band energies (20 atoms, 48 k-points, bands at 2 k-points): 2.0 min on 32 vCPUs (AMD EPYC).", "Our DFT code, r²SCAN single point, 2 runs (20 atoms): 14 s (20 k-points) and 29 s (84 k-points) on 4 vCPUs (AMD EPYC).", "Our DFT code, r²SCAN single point with band energies (20 atoms, 20 k-points, bands at 66 k-points): 11 s on 16 vCPUs (AMD EPYC).", "Our DFT code, r²SCAN single point with band energies, 5 runs (20 atoms): from 13 s (20 k-points, bands at 5 k-points) to 19 s (20 k-points, bands at 14 k-points) on 4 vCPUs (AMD EPYC), summing to 83 s.", "Our DFT code, HSE06 single point with band energies (20 atoms, 48 k-points, bands at 2 k-points): 2.0 min on 32 vCPUs (AMD EPYC).", "Our DFT code, r²SCAN DFPT Γ-point phonons, permittivity and Born charges with their ground state (20 atoms, 60 k-points, further k-points of its own for the field's response): 2.6 min on 16 vCPUs (AMD EPYC).", "pydefect, finite-size charge corrections, 12 runs: 2 to 3 s each on 4 vCPUs, summing to 25 s.", "Its runs, timed or not, include those on the perfect crystal, and the semilocal search for the defect's structures."]}}